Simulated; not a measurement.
{"formula": "Sr2LuCrO6", "space_group": "C2/m", "property": "magnetic ground state among collinear orders", "method": {"name": "r²SCAN+U (U = 1 eV on Cr)", "program": "dft", "known_error": "On oxides and halides with a U in our tests, it told rightly whether a magnet has a net moment or is an antiferromagnet in 158 of 184, missed measured ordered moments by 0.3 μB on average, and gave an order to 10 of 11 that really have none. Its competing phases and elements may have used any of our builds. Put on one zero, their energies agreed within 0.13 meV per atom in nine of ten, but about one magnetic run in fifty ended in another state."}, "notes": ["The moments are spins alone, and a site's is that within a sphere whose radius is about 0.4 of its atom's shortest bond.", "A label such as O1 counts that element's sites, in the structure's order.", "With a U, an order of the d orbitals can distort a crystal far more than it really does."], "caution": "Some of these results are doubtful; see the notes after them.", "structure": {"cell": {"a": 9.684, "b": 5.676, "c": 5.712, "beta": 125.81}, "sites": [["Sr", "4i", 0.2479, 0, 0.7423], ["Lu", "2a", 0, 0, 0], ["Cr", "2d", 0, 0.5, 0.5], ["O", "4i", 0.2732, 0, 0.2144], ["O", "8j", 0.0316, 0.2643, 0.2988]], "relaxed_in": "r²SCAN+U (U = 1 eV on Cr)", "starting_structure": "a calculated one from the Alexandria database"}, "values": {"magnetic_order": "ferromagnetic", "kind_of_order_is_decided_in_this_method": true, "net_moment_μB_per_formula_unit": 1.0, "magnetisation_T": 0.092, "site_moments_μB": {"Cr": 0.96, "O1": -0.07}, "list_of_orders_from_another_structure_or_filling": [{"order": "parallel spins", "energy_meV_per_magnetic_atom": 0}, {"order": "spins opposed in 1/4 of the Cr–Cr pairs at 5.66 Å", "energy_meV_per_magnetic_atom": 5.2}, {"order": "spins opposed in half of the Cr–Cr pairs at 5.66 Å", "energy_meV_per_magnetic_atom": 10.2}, {"order": "spins opposed in 2/3 of the Cr–Cr pairs at 5.66 Å", "energy_meV_per_magnetic_atom": 17.3}]}, "ground_state": {"method": "r²SCAN+U", "program": "dft", "energy_above_hull_meV_per_atom": 92}, "notes_on_the_results": {"notes": ["By their coarse meshes of k-points, the list's energies can be several meV off.", "The runs in the list of orders had another structure, spin state or filling of the orbitals than the ground state, so their energies don't measure the coupling of its spins.", "The crystal's relaxation began in space group Fm-3m with 10 atoms in the primitive cell, and didn't keep that symmetry.", "This is the lowest state found from eight collinear starts. The list's distances and energies, per Cr, are from rougher runs with fewer k-points, on the structure to which parallel spins first relaxed. With the two compared states relaxed and with the full k-points, the best other state of short period (spins opposed in half of the pairs at 5.66 Å) lies 4.2 meV per Cr higher. An order that turns over less often, as with two layers up and two down, or unevenly, as with one spin in four, lies closer to parallel spins, at +2.6 meV per Cr with the full k-points, but isn't counted as the best other state. The list leaves out the state without moments, which lies at +514.", "Parallel spins gain 118 meV per Cr by a distortion that changes the crystal's symmetry, to which an opposed order led, and the comparison allows for that.", "The electrons with a U may settle in several states, and this is the lowest that a search found in this cell. The orbitals with a U have less symmetry than the starting structure, and the atoms were free to follow. A run that starts from free atoms' orbitals, with high parallel spins, ends instead in a metal. That lies 9 meV per atom above the lowest state that a search of the orbitals finds, with both on a starting guess that a learned potential had relaxed and DFT hadn't.", "In our tests on oxides of tetravalent or pentavalent Cr, so narrow a gap in r²SCAN with a U was typically a quarter of HSE06's. So it may be several times too narrow, though the only one that we could set against measurement was too wide."]}}